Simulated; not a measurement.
{"formula": "La2ZnGa2", "space_group": "C2/m", "property": "Bader charges", "method": {"name": "r²SCAN, with Bader's analysis of the density", "program": "our DFT code", "known_error": "In our tests on over 100 crystals, our DFT code's and VASP's mean charges of an element differed by 0.01 e in the median, and by about 0.3 e at most, in perchlorates, where our DFT code's match a calculation with all the electrons."}, "notes": ["Sites are numbered by element in the order of the structure's list, and are given only where an element's atoms differ by 0.05 e or more.", "A Bader charge is not an oxidation state: in a salt it's usually smaller, and in an alloy it also counts how the atoms share the space.", "Our own script averages the atoms' charges, and gives any maximum of the density on a bond between two like atoms of a non-metal or metalloid to those atoms.", "Electrons between the atoms, as in an electride, count as an atom's unless the density has a maximum there."], "caution": "The crystal's structure or ground state is in some doubt; see the notes after the results.", "structure": {"cell": {"a": 10.943, "b": 4.631, "c": 11.13, "beta": 119.12}, "sites": [["La", "4i", 0.0234, 0, 0.3355], ["La", "4i", 0.1834, 0, 0.0943], ["Zn", "4i", 0.2705, 0, 0.6505], ["Ga", "4i", 0.3611, 0, 0.44], ["Ga", "4i", 0.4923, 0, 0.1191]], "relaxed_in": "r²SCAN", "starting_structure": "a calculated one from the Alexandria database"}, "values": {"mean_charges_e": {"La": 1.27, "Zn": -0.49, "Ga": -1.03}, "charges_of_unlike_sites_e": {"La1": 1.34, "La2": 1.2, "Ga1": -0.76, "Ga2": -1.3}, "mean_basin_volumes_Å3": {"La": 25.4, "Zn": 20.4, "Ga": 26.0}}, "ground_state": {"method": "r²SCAN", "program": "our DFT code", "energy_above_hull_meV_per_atom": 14, "magnetic_order": "ferromagnetic", "kind_of_order_is_decided_in_this_method": false}, "notes_on_the_results": {"notes": ["The remaining notes are on the crystal's structure and ground state.", "The magnetic order is undecided, since the lowest states are too close to rank with confidence. DFT often gives a metal weak moments that the real one lacks, so this one's may not be real."]}, "run_times": {"this_property": ["Our DFT code, r²SCAN single point with Bader charges (10 atoms, 450 k-points, spin-polarised): 73 s on 16 vCPUs (AMD EPYC)."]}}